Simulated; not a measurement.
{"formula": "Ti4Ru5Ge", "space_group": "P4/mmm", "property": "orbital make-up of the electronic states", "method": {"name": "r²SCAN, with Löwdin's projections of the states", "program": "our DFT code", "known_error": "In our tests on 61 crystals, our DFT code and VASP agreed within 0.05 eV on a centre and 1 point on a share nine times in ten, but another choice of orbitals often changes a share by 10 to 60% of itself, and typically moves a centre by 0.1 eV, or by 0.3 for an early metal's d and 0.7 for a metal's p."}, "notes": ["Our DFT code projects the states on free atoms' orbitals, made orthogonal by Löwdin's method, and our own script averages over energy, so counts and shares are approximate.", "A shell's centre is the mean energy of the middle 80% of its filled states, over all its element's atoms, and its marks are the means around their 10% and 90% points. Its count includes its share of the bonds, so a formally empty shell has one too.", "Energies are from the Fermi level, and states are counted down to −12 eV, or −17 for Ti 3d, Ge 4s and Ge 4p. A shell may have gaps between its marks, so its centre is a mean and needn't be a level. Weight in a distant band can pull a mark far out, and the centre too.", "Densities of states are of both spins, and are converged to about 5%, except beside narrow peaks and in dips. Those at the Fermi level are averaged over about 0.1 eV, so beside a steep edge they take in its tail.", "The rest of the states lies in shells that aren't named, such as most elements' outer s, or in no orbital, as between the atoms. Most metals' empty p shells aren't projected on, so their neighbours' counts and shares take in part of that weight."], "values": {"filled_shells": {"Ti 3d": {"electrons_per_atom": 2.7, "centre_eV": -2.82, "lower_mark_eV": -4.6, "upper_mark_eV": -1.0}, "Ru 4d": {"electrons_per_atom": 7.4, "centre_eV": -3.07, "lower_mark_eV": -4.9, "upper_mark_eV": -1.5}, "Ge 4s": {"electrons_per_atom": 1.3, "centre_eV": -10.34, "lower_mark_eV": -12.1, "upper_mark_eV": -5.5}, "Ge 4p": {"electrons_per_atom": 2.7, "centre_eV": -4.93, "lower_mark_eV": -7.8, "upper_mark_eV": -1.8}}, "states_at_the_fermi_level_per_eV_per_atom": 0.16, "mean_states_per_eV_per_atom_in_ranges_from_the_fermi_level": {"−1.5 to 0 eV": 0.48, "−0.3 to 0 eV": 0.16, "0 to 0.3 eV": 0.19, "0 to 1.5 eV": 1.17}, "shares_at_the_fermi_level_percent": {"Ti 3d": 48, "Ru 4d": 30, "Ge 4s": 3, "Ge 4p": 3, "the rest": 17}, "states_at_the_fermi_level_per_eV_per_atom_of_its_element": {"Ti 3d": 0.19, "Ru 4d": 0.095, "Ge 4s": 0.042, "Ge 4p": 0.042}}, "structure": {"cell": {"a": 3.062, "c": 15.163}, "sites": [["Ti", "2g", 0, 0, 0.1009], ["Ti", "2g", 0, 0, 0.3033], ["Ru", "1c", 0.5, 0.5, 0], ["Ru", "2h", 0.5, 0.5, 0.2024], ["Ru", "2h", 0.5, 0.5, 0.404], ["Ge", "1b", 0, 0, 0.5]], "relaxed_in": "r²SCAN", "starting_structure": "a calculated one from the Alexandria database"}, "ground_state": {"method": "r²SCAN", "program": "our DFT code", "energy_above_hull_meV_per_atom": 67, "magnetic_order": "none"}, "notes_on_the_results": {"notes": ["Within 1.5 eV of the Fermi level the density of states, per eV and atom and averaged over about 0.1 eV, is highest (2.10) at +1.20 eV. Within 1.5 eV of the Fermi level it is lowest (0.15) at −0.10 eV."]}, "run_times": {"this_property": ["Our DFT code, r²SCAN single point with density of states (10 atoms, 432 k-points, 2,205-point k-mesh for the density of states): 15 s on 16 vCPUs (AMD EPYC)."]}}